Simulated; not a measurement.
{"formula": "Nb5Ga2As", "space_group": "I4/mcm", "property": "electric field gradients and quadrupole couplings", "method": {"name": "r²SCAN", "program": "dft", "known_error": "In our tests on 74 crystals, 83 quadrupole couplings of various elements lay typically 10% from the measured ones, and within 25% four times in five, though small ones can be far off."}, "notes": ["The gradients are for atoms at rest. Vzz is the tensor's principal value of largest size. A coupling is the size of eQVzz/h, for the isotope's tabulated quadrupole moment Q (Stone, IAEA, INDC(NDS)-0833, 2021). A site's number counts its element's sites in the structure's order."], "caution": "Some of these results are doubtful; see the notes after them.", "structure": {"cell": {"a": 6.678, "c": 12.027}, "sites": [["Nb", "4c", 0, 0, 0], ["Nb", "16l", 0.1656, 0.6656, 0.1523], ["Ga", "8h", 0.3691, 0.8691, 0], ["As", "4a", 0, 0, 0.25]], "relaxed_in": "r²SCAN", "starting_structure": "a guess, made by putting other elements into another crystal's structure, and relaxing or resizing it with learned potentials"}, "values": {"sites": {"Nb1": {"Vzz_1e21_V_per_m2": 12.1, "asymmetry": 0.0, "isotope": "93Nb", "quadrupole_coupling_size_MHz": 94.0, "highest_NQR_line_MHz": 15.7}, "Nb2": {"Vzz_1e21_V_per_m2": 5.52, "asymmetry": 0.53, "isotope": "93Nb", "quadrupole_coupling_size_MHz": 42.7, "highest_NQR_line_MHz": 6.96}, "Ga": {"Vzz_1e21_V_per_m2": 4.06, "asymmetry": 0.79, "isotope": "69Ga", "quadrupole_coupling_size_MHz": 16.8, "highest_NQR_line_MHz": 9.22}, "As": {"Vzz_1e21_V_per_m2": 5.35, "asymmetry": 0.0, "Vzz_axis": "along c (towards a neighbouring Nb)", "isotope": "75As", "quadrupole_coupling_size_MHz": 40.2, "highest_NQR_line_MHz": 20.1}}}, "ground_state": {"method": "r²SCAN", "program": "dft", "energy_above_hull_meV_per_atom": 0, "magnetic_order": "none"}, "notes_on_the_results": {"notes": ["By Löwdin's projections, As's p orbital along the axis of Vzz holds 1.18 electrons, and the two across it 1.22 each on average. These counts move charge from anions to cations, so they compare only between sites with like neighbours, and to about 0.03 electron. In our tests an imbalance of under 0.2 electron followed the gradient poorly.", "At Nb1, Nb2 and Ga, a coarser mesh of k-points may change the gradient by up to a quarter, or by 0.04 × 10²¹ V/m² where it is small."]}, "run_times": {"this_property": ["r²SCAN single point with electric field gradients (16 atoms, 800 k-points): 13 s on 16 vCPUs (AMD EPYC).", "r²SCAN single point with electric field gradients (16 atoms, 392 k-points): 32 s on 4 vCPUs (AMD EPYC).", "r²SCAN single point (16 atoms, 392 k-points): 42 s on 4 vCPUs (AMD EPYC).", "Together these used 8.4 vCPU-minutes."]}}